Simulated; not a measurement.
{"material": "amorphous Sc₀.₇Al₀.₃O₀.₉₁N₀.₃₉ on GaN", "family": "amorphous insulators on GaN and silicon carbide", "design": {"channel": "GaN", "host": "Sc", "guest": "Al", "share": 0.3, "nitrogen": 0.3}, "what": "one periodic stack of amorphous Sc₀.₇Al₀.₃O₀.₉₁N₀.₃₉ and GaN(0001), with two interfaces", "formula": "Al16Ga120Sc37H18N143O54", "method": "Quenched from the melt with the learned potential PET-MAD, and partly relaxed in r²SCAN with the channel's inner planes held. The barriers use this stack's line-up, HSE06 edges for the channel, and dielectric-dependent PBE0 edges for the vibrating glass. The channel is two mirrored halves, whose backs are capped with hydrogen and face each other across a gap.", "check_against_measurements": {"summary": "Barriers for holes were compared with 18 photoemission values from three groups, mostly of simple oxides on GaN. A change of insulator within one group's values was 0.63 eV off, against 1.03 eV for predicting no change, but among the metal oxides alone it was hardly better than predicting no change. Barriers for electrons failed the same check (1.6 eV off, no better than no change), and oxynitrides, the interface's own dipole and the other properties are unchecked.", "properties": {"barrier for holes": {"bar": "missed, with an error in a change of 0.63 eV, where 0.5 was allowed and predicting no change gives 1.03", "least_change_taken_as_resolved": "0.65 eV"}}, "failed": {"barrier for electrons": "an error in a change of 1.63 eV, against a bar of 0.50 and 1.60 for predicting no change"}}, "known_limit": "Against 12 measured cases on GaN and SiC, ten of this method's conduction edges were within about 0.8 eV, as often high as low. MgO's was about 3 eV too low, and that of an oxide of Al and Ti 1.5 eV too high. So a change in the barrier for electrons between insulators was no better than predicting none.", "caveats": ["By our own rule, a cell is partly crystallised if its cations' strongest Bragg peak is over half a perfect crystal's. Glassy ones have 0.15 to 0.4 of it, and some lie between.", "The hybrid's gaps of these glasses can miss those of real films by about 2 eV either way. Silica's is 9.9 eV against a measured 8.9 (Afanas'ev and Stesmans, 2000), and MgO's barriers on GaN are 2.3 eV for holes and 0.1 for electrons, against a measured 1.2 and 2.8 (Supardan and colleagues, 2019)."], "quench_ps": 13.8, "partly_crystallised": false, "strongest_bragg_peak_of_the_cations": 0.331, "barriers_ev": {"electrons": 1.041, "holes": 0.178}, "r2scan_gap_at_one_k_point_ev": 1.801, "largest_force_left_ev_angstrom": 0.115, "structure_from_learned_potential": {"lattice_angstrom": [[9.567, 5.524, 0.0], [-9.567, 5.524, 0.0], [0.0, 0.0, 45.481]], "sites_fractional": [["Ga", 0.0023, 0.5052, 0.6169], ["Ga", 0.1706, 0.838, 0.6175], ["Ga", 0.0048, 0.0026, 0.615], ["Ga", 0.1695, 0.3387, 0.617], ["Ga", 0.3344, 0.6709, 0.6186], ["Ga", 0.3371, 0.1707, 0.6166], ["Ga", 0.5023, 0.5034, 0.6169], ["Ga", 0.6665, 0.8353, 0.6162], ["Ga", 0.5004, 0.0022, 0.6164], ["Ga", 0.6677, 0.3363, 0.6162], ["Ga", 0.839, 0.6748, 0.6172], ["Ga", 0.8333, 0.1695, 0.6157], ["N", 0.1678, 0.6705, 0.6033], ["N", 0.3349, 0.0021, 0.6026], ["N", 0.1696, 0.1709, 0.6023], ["N", 0.3367, 0.5058, 0.6027], ["N", 0.5007, 0.8363, 0.6026], ["N", 0.5031, 0.3375, 0.6023], ["N", 0.6703, 0.6701, 0.6034], ["N", 0.8361, 0.0029, 0.6029], ["N", 0.6663, 0.169, 0.6026], ["N", 0.8347, 0.5043, 0.6034], ["N", 0.0051, 0.8368, 0.6023], ["N", 0.0001, 0.3374, 0.6028], ["Ga", 0.1672, 0.6673, 0.5602], ["Ga", 0.3333, 1.0, 0.5598], ["Ga", 0.1674, 0.1676, 0.5596], ["Ga", 0.3339, 0.501, 0.56], ["Ga", 0.4995, 0.8333, 0.5598], ["Ga", 0.5003, 0.3339, 0.5596], ["Ga", 0.6671, 0.6667, 0.56], ["Ga", 0.8336, 0.0002, 0.5596], ["Ga", 0.6663, 0.1668, 0.5595], ["Ga", 0.8337, 0.5006, 0.56], ["Ga", 0.0009, 0.8334, 0.5595], ["Ga", 0.0004, 0.3341, 0.5598], ["N", 0.0, 0.5, 0.5457], ["N", 0.1667, 0.8333, 0.5457], ["N", 0.0, 0.0, 0.5457], ["N", 0.1667, 0.3333, 0.5457], ["N", 0.3333, 0.6667, 0.5457], ["N", 0.3333, 0.1667, 0.5457], ["N", 0.5, 0.5, 0.5457], ["N", 0.6667, 0.8333, 0.5457], ["N", 0.5, 0.0, 0.5457], ["N", 0.6667, 0.3333, 0.5457], ["N", 0.8333, 0.6667, 0.5457], ["N", 0.8333, 0.1667, 0.5457], ["Ga", 0.0, 0.5, 0.5027], ["Ga", 0.1667, 0.8333, 0.5027], ["Ga", 0.0, 0.0, 0.5027], ["Ga", 0.1667, 0.3333, 0.5027], ["Ga", 0.3333, 0.6667, 0.5027], ["Ga", 0.3333, 0.1667, 0.5027], ["Ga", 0.5, 0.5, 0.5027], ["Ga", 0.6667, 0.8333, 0.5027], ["Ga", 0.5, 0.0, 0.5027], ["Ga", 0.6667, 0.3333, 0.5027], ["Ga", 0.8333, 0.6667, 0.5027], ["Ga", 0.8333, 0.1667, 0.5027], ["N", 0.1667, 0.6667, 0.4886], ["N", 0.3333, 1.0, 0.4886], ["N", 0.1667, 0.1667, 0.4886], ["N", 0.3333, 0.5, 0.4886], ["N", 0.5, 0.8333, 0.4886], ["N", 0.5, 0.3333, 0.4886], ["N", 0.6667, 0.6667, 0.4886], ["N", 0.8333, 1.0, 0.4886], ["N", 0.6667, 0.1667, 0.4886], ["N", 0.8333, 0.5, 0.4886], ["N", 0.0, 0.8333, 0.4886], ["N", 1.0, 0.3333, 0.4886], ["Ga", 0.1667, 0.6667, 0.4456], ["Ga", 0.3333, 1.0, 0.4456], ["Ga", 0.1667, 0.1667, 0.4456], ["Ga", 0.3333, 0.5, 0.4456], ["Ga", 0.5, 0.8333, 0.4456], ["Ga", 0.5, 0.3333, 0.4456], ["Ga", 0.6667, 0.6667, 0.4456], ["Ga", 0.8333, 1.0, 0.4456], ["Ga", 0.6667, 0.1667, 0.4456], ["Ga", 0.8333, 0.5, 0.4456], ["Ga", 0.0, 0.8333, 0.4456], ["Ga", 1.0, 0.3333, 0.4456], ["N", 0.0, 0.5, 0.4315], ["N", 0.1667, 0.8333, 0.4315], ["N", 0.0, 0.0, 0.4315], ["N", 0.1667, 0.3333, 0.4315], ["N", 0.3333, 0.6667, 0.4315], ["N", 0.3333, 0.1667, 0.4315], ["N", 0.5, 0.5, 0.4315], ["N", 0.6667, 0.8333, 0.4315], ["N", 0.5, 0.0, 0.4315], ["N", 0.6667, 0.3333, 0.4315], ["N", 0.8333, 0.6667, 0.4315], ["N", 0.8333, 0.1667, 0.4315], ["Ga", 0.0, 0.5, 0.3885], ["Ga", 0.1667, 0.8333, 0.3885], ["Ga", 0.0, 0.0, 0.3885], ["Ga", 0.1667, 0.3333, 0.3885], ["Ga", 0.3333, 0.6667, 0.3885], ["Ga", 0.3333, 0.1667, 0.3885], ["Ga", 0.5, 0.5, 0.3885], ["Ga", 0.6667, 0.8333, 0.3885], ["Ga", 0.5, 0.0, 0.3885], ["Ga", 0.6667, 0.3333, 0.3885], ["Ga", 0.8333, 0.6667, 0.3885], ["Ga", 0.8333, 0.1667, 0.3885], ["N", 0.1667, 0.6667, 0.3744], ["N", 0.3333, 1.0, 0.3744], ["N", 0.1667, 0.1667, 0.3744], ["N", 0.3333, 0.5, 0.3744], ["N", 0.5, 0.8333, 0.3744], ["N", 0.5, 0.3333, 0.3744], ["N", 0.6667, 0.6667, 0.3744], ["N", 0.8333, 1.0, 0.3744], ["N", 0.6667, 0.1667, 0.3744], ["N", 0.8333, 0.5, 0.3744], ["N", 0.0, 0.8333, 0.3744], ["N", 1.0, 0.3333, 0.3744], ["H", 0.3333, 1.0, 0.352], ["H", 0.1667, 0.1667, 0.352], ["H", 0.3333, 0.5, 0.352], ["H", 0.5, 0.8333, 0.352], ["H", 0.6667, 0.6667, 0.352], ["H", 0.6667, 0.1667, 0.352], ["H", 0.8333, 0.5, 0.352], ["H", 0.0, 0.8333, 0.352], ["H", 1.0, 0.3333, 0.352], ["Ga", 0.0015, 0.4992, 0.0064], ["Ga", 0.1666, 0.829, 0.0015], ["Ga", 0.0013, 0.9937, 0.9948], ["Ga", 0.1616, 0.3303, 0.0022], ["Ga", 0.3303, 0.6627, 0.9977], ["Ga", 0.3258, 0.1621, 0.9945], ["Ga", 0.4985, 0.5024, 0.0035], ["Ga", 0.6652, 0.8296, 0.9964], ["Ga", 0.4932, 0.9987, 0.9941], ["Ga", 0.6651, 0.3308, 0.001], ["Ga", 0.8354, 0.6613, 0.0023], ["Ga", 0.8303, 0.1629, 0.007], ["N", 0.1704, 0.6661, 0.0161], ["N", 0.333, 0.0022, 0.0124], ["N", 0.1623, 0.1609, 0.0126], ["N", 0.3288, 0.4994, 0.0155], ["N", 0.4996, 0.833, 0.0109], ["N", 0.4956, 0.3291, 0.0129], ["N", 0.6714, 0.67, 0.014], ["N", 0.8331, 0.9955, 0.0117], ["N", 0.6609, 0.1605, 0.0134], ["N", 0.8292, 0.4946, 0.0164], ["N", 0.9992, 0.8301, 0.0143], ["N", 0.9957, 0.3271, 0.0168], ["Ga", 0.1692, 0.6683, 0.0581], ["Ga", 0.3343, 0.0016, 0.0557], ["Ga", 0.1666, 0.1646, 0.0558], ["Ga", 0.3324, 0.501, 0.0577], ["Ga", 0.4999, 0.8336, 0.0551], ["Ga", 0.498, 0.3314, 0.0565], ["Ga", 0.6677, 0.6681, 0.0573], ["Ga", 0.8339, 0.9968, 0.0566], ["Ga", 0.6637, 0.1651, 0.0573], ["Ga", 0.8319, 0.4995, 0.0586], ["Ga", 0.0006, 0.8337, 0.0569], ["Ga", 0.0007, 0.3328, 0.0593], ["N", 0.0, 0.5, 0.0712], ["N", 0.1667, 0.8333, 0.0712], ["N", 0.0, 0.0, 0.0712], ["N", 0.1667, 0.3333, 0.0712], ["N", 0.3333, 0.6667, 0.0712], ["N", 0.3333, 0.1667, 0.0712], ["N", 0.5, 0.5, 0.0712], ["N", 0.6667, 0.8333, 0.0712], ["N", 0.5, 0.0, 0.0712], ["N", 0.6667, 0.3333, 0.0712], ["N", 0.8333, 0.6667, 0.0712], ["N", 0.8333, 0.1667, 0.0712], ["Ga", 0.0, 0.5, 0.1142], ["Ga", 0.1667, 0.8333, 0.1142], ["Ga", 0.0, 0.0, 0.1142], ["Ga", 0.1667, 0.3333, 0.1142], ["Ga", 0.3333, 0.6667, 0.1142], ["Ga", 0.3333, 0.1667, 0.1142], ["Ga", 0.5, 0.5, 0.1142], ["Ga", 0.6667, 0.8333, 0.1142], ["Ga", 0.5, 0.0, 0.1142], ["Ga", 0.6667, 0.3333, 0.1142], ["Ga", 0.8333, 0.6667, 0.1142], ["Ga", 0.8333, 0.1667, 0.1142], ["N", 0.1667, 0.6667, 0.1283], ["N", 0.3333, 1.0, 0.1283], ["N", 0.1667, 0.1667, 0.1283], ["N", 0.3333, 0.5, 0.1283], ["N", 0.5, 0.8333, 0.1283], ["N", 0.5, 0.3333, 0.1283], ["N", 0.6667, 0.6667, 0.1283], ["N", 0.8333, 1.0, 0.1283], ["N", 0.6667, 0.1667, 0.1283], ["N", 0.8333, 0.5, 0.1283], ["N", 0.0, 0.8333, 0.1283], ["N", 1.0, 0.3333, 0.1283], ["Ga", 0.1667, 0.6667, 0.1713], ["Ga", 0.3333, 1.0, 0.1713], ["Ga", 0.1667, 0.1667, 0.1713], ["Ga", 0.3333, 0.5, 0.1713], ["Ga", 0.5, 0.8333, 0.1713], ["Ga", 0.5, 0.3333, 0.1713], ["Ga", 0.6667, 0.6667, 0.1713], ["Ga", 0.8333, 1.0, 0.1713], ["Ga", 0.6667, 0.1667, 0.1713], ["Ga", 0.8333, 0.5, 0.1713], ["Ga", 0.0, 0.8333, 0.1713], ["Ga", 1.0, 0.3333, 0.1713], ["N", 0.0, 0.5, 0.1854], ["N", 0.1667, 0.8333, 0.1854], ["N", 0.0, 0.0, 0.1854], ["N", 0.1667, 0.3333, 0.1854], ["N", 0.3333, 0.6667, 0.1854], ["N", 0.3333, 0.1667, 0.1854], ["N", 0.5, 0.5, 0.1854], ["N", 0.6667, 0.8333, 0.1854], ["N", 0.5, 0.0, 0.1854], ["N", 0.6667, 0.3333, 0.1854], ["N", 0.8333, 0.6667, 0.1854], ["N", 0.8333, 0.1667, 0.1854], ["Ga", 0.0, 0.5, 0.2284], ["Ga", 0.1667, 0.8333, 0.2284], ["Ga", 0.0, 0.0, 0.2284], ["Ga", 0.1667, 0.3333, 0.2284], ["Ga", 0.3333, 0.6667, 0.2284], ["Ga", 0.3333, 0.1667, 0.2284], ["Ga", 0.5, 0.5, 0.2284], ["Ga", 0.6667, 0.8333, 0.2284], ["Ga", 0.5, 0.0, 0.2284], ["Ga", 0.6667, 0.3333, 0.2284], ["Ga", 0.8333, 0.6667, 0.2284], ["Ga", 0.8333, 0.1667, 0.2284], ["N", 0.1667, 0.6667, 0.2425], ["N", 0.3333, 1.0, 0.2425], ["N", 0.1667, 0.1667, 0.2425], ["N", 0.3333, 0.5, 0.2425], ["N", 0.5, 0.8333, 0.2425], ["N", 0.5, 0.3333, 0.2425], ["N", 0.6667, 0.6667, 0.2425], ["N", 0.8333, 1.0, 0.2425], ["N", 0.6667, 0.1667, 0.2425], ["N", 0.8333, 0.5, 0.2425], ["N", 0.0, 0.8333, 0.2425], ["N", 1.0, 0.3333, 0.2425], ["H", 0.3333, 1.0, 0.2649], ["H", 0.1667, 0.1667, 0.2649], ["H", 0.3333, 0.5, 0.2649], ["H", 0.5, 0.8333, 0.2649], ["H", 0.6667, 0.6667, 0.2649], ["H", 0.6667, 0.1667, 0.2649], ["H", 0.8333, 0.5, 0.2649], ["H", 0.0, 0.8333, 0.2649], ["H", 1.0, 0.3333, 0.2649], ["O", 0.3535, 0.8512, 0.7125], ["Sc", 0.3409, 0.92, 0.813], ["O", 0.7124, 0.1781, 0.7608], ["N", 0.5438, 0.1303, 0.8359], ["Sc", 0.3053, 0.594, 0.8786], ["N", 0.186, 0.0009, 0.7072], ["O", 0.8584, 0.3846, 0.8559], ["O", 0.173, 0.7342, 0.8082], ["O", 0.6857, 0.0138, 0.703], ["O", 0.9844, 0.5927, 0.7615], ["O", 0.1776, 0.8947, 0.9065], ["Sc", 0.7776, 0.8631, 0.7905], ["O", 0.9738, 0.9778, 0.8278], ["Sc", 0.0085, 0.7381, 0.7973], ["Sc", 0.4054, 0.2157, 0.8424], ["O", 0.83, 0.6204, 0.9599], ["Sc", 0.1521, 0.0922, 0.8012], ["Sc", 0.1732, 0.1704, 0.6771], ["N", 0.2501, 0.4189, 0.9058], ["O", 0.8611, 0.2521, 0.8096], ["O", 0.4912, 0.4834, 0.7638], ["Al", 0.6667, 0.1677, 0.6781], ["Al", 0.3385, 0.0195, 0.6785], ["Sc", 0.8362, 0.9832, 0.6796], ["O", 0.776, 0.9108, 0.8756], ["O", 0.4002, 0.7899, 0.8337], ["Sc", 0.0019, 0.3418, 0.6788], ["N", 0.4856, 0.8712, 0.8953], ["Sc", 0.6194, 0.6376, 0.7333], ["O", 0.0009, 0.5119, 0.6591], ["O", 0.7235, 0.9748, 0.8228], ["O", 0.0012, 0.6921, 0.7049], ["O", 0.8186, 0.1686, 0.6569], ["N", 0.3287, 0.1857, 0.952], ["Sc", 0.3045, 0.8218, 0.9324], ["Al", 0.8501, 0.4704, 0.9473], ["N", 0.344, 0.1682, 0.6578], ["O", 0.2812, 0.3129, 0.8576], ["N", 0.3356, 0.6833, 0.6599], ["Sc", 0.1796, 0.679, 0.6861], ["O", 0.0986, 0.2669, 0.8107], ["Sc", 0.5791, 0.8288, 0.8601], ["O", 0.5565, 0.4418, 0.9217], ["N", 0.7185, 0.5118, 0.7201], ["N", 0.9282, 0.4617, 0.9127], ["O", 0.4936, 0.5417, 0.9647], ["Sc", 0.4625, 0.4253, 0.8844], ["O", 0.2357, 0.0068, 0.8355], ["O", 0.6787, 0.6839, 0.8171], ["O", 0.675, 0.3361, 0.6582], ["Al", 0.2309, 0.0783, 0.9171], ["O", 0.4884, 0.6803, 0.711], ["Sc", 0.0723, 0.9138, 0.8648], ["Sc", 0.8521, 0.2606, 0.8988], ["Al", 0.6754, 0.3041, 0.8582], ["N", 0.4598, 0.1947, 0.7558], ["Al", 0.0158, 0.8433, 0.6811], ["N", 0.1462, 0.513, 0.8444], ["Sc", 0.4664, 0.0361, 0.879], ["O", 0.8068, 0.2958, 0.7046], ["N", 0.0073, 0.1639, 0.7078], ["O", 0.1936, 0.6516, 0.902], ["Sc", 0.0372, 0.9997, 0.7355], ["Sc", 0.1689, 0.327, 0.7302], ["O", 0.6509, 0.2041, 0.8927], ["N", 0.1648, 0.3406, 0.6581], ["O", 0.0177, 0.3427, 0.757], ["Al", 0.9823, 0.3417, 0.8391], ["O", 0.9009, 0.0574, 0.7683], ["O", 0.1942, 0.1991, 0.758], ["Sc", 0.4915, 0.3312, 0.6809], ["Al", 0.89, 0.6442, 0.7372], ["Sc", 0.0131, 0.577, 0.8732], ["Al", 0.9669, 0.2239, 0.7855], ["Sc", 0.8323, 0.5199, 0.6803], ["O", 0.5016, 0.0129, 0.6587], ["N", 0.9509, 0.7082, 0.8486], ["N", 0.0863, 0.075, 0.8954], ["O", 0.0077, 0.9896, 0.6567], ["O", 0.3734, 0.5488, 0.8133], ["N", 0.4865, 0.008, 0.9519], ["Sc", 0.6436, 0.2896, 0.7366], ["Sc", 0.6577, 0.1018, 0.8015], ["O", 0.1596, 0.8043, 0.9615], ["O", 0.8177, 0.1068, 0.927], ["N", 0.965, 0.212, 0.8665], ["N", 0.9955, 0.9546, 0.9545], ["O", 0.6743, 0.8258, 0.9541], ["Sc", 0.3269, 0.0015, 0.7432], ["Sc", 0.1329, 0.497, 0.9368], ["O", 0.8848, 0.8634, 0.7063], ["O", 0.5205, 0.165, 0.7005], ["O", 0.8737, 0.6929, 0.6576], ["O", 0.3339, 0.3465, 0.7049], ["Al", 0.0967, 0.5274, 0.7499], ["N", 0.3445, 0.2712, 0.8061], ["Sc", 0.7402, 0.6425, 0.8565], ["O", 0.1806, 0.855, 0.66], ["Al", 0.2609, 0.6332, 0.8138], ["O", 0.3037, 0.6628, 0.9569], ["O", 0.8714, 0.7595, 0.7635], ["O", 0.1608, 0.3562, 0.9625], ["Al", 0.8741, 0.0372, 0.8488], ["O", 0.1518, 0.9386, 0.7755], ["O", 0.4996, 0.493, 0.6578], ["Al", 0.137, 0.2529, 0.8833], ["Sc", 0.5072, 0.84, 0.6816], ["Sc", 0.6712, 0.6413, 0.9387], ["O", 0.6667, 0.8487, 0.6568], ["Sc", 0.5189, 0.2269, 0.9325], ["Al", 0.272, 0.3718, 0.8222], ["Sc", 0.3425, 0.5135, 0.6787], ["N", 0.5959, 0.7602, 0.7674], ["O", 0.519, 0.629, 0.8735], ["O", 0.4343, 0.9302, 0.7748], ["Al", 0.5291, 0.6074, 0.793], ["Sc", 0.8277, 0.1513, 0.7312], ["Sc", 0.4255, 0.769, 0.7492], ["Sc", 0.6171, 0.9537, 0.9321], ["N", 0.153, 0.5051, 0.7114], ["Al", 0.3869, 0.296, 0.7677], ["O", 0.6898, 0.3327, 0.9601], ["Sc", 0.3351, 0.3801, 0.9444], ["Sc", 0.0037, 0.7949, 0.9375], ["N", 0.6055, 0.4222, 0.8556], ["Sc", 0.8962, 0.9758, 0.9184], ["O", 0.8326, 0.7496, 0.9087], ["O", 0.9918, 0.4853, 0.9671], ["O", 0.2554, 0.6144, 0.7712], ["N", 0.3929, 0.1691, 0.8924]]}, "structure_after_r2scan": {"lattice_angstrom": [[9.567, 5.524, 0.0], [-9.567, 5.524, 0.0], [0.0, 0.0, 45.481]], "sites_fractional": [["Ga", 0.0036, 0.5059, 0.6171], ["Ga", 0.1716, 0.8386, 0.6177], ["Ga", 0.0062, 0.0032, 0.6153], ["Ga", 0.1708, 0.3395, 0.6172], ["Ga", 0.3363, 0.6719, 0.6186], ["Ga", 0.3388, 0.1713, 0.6171], ["Ga", 0.504, 0.5038, 0.6169], ["Ga", 0.6683, 0.8362, 0.6165], ["Ga", 0.5019, 0.0029, 0.6166], ["Ga", 0.6689, 0.3367, 0.6166], ["Ga", 0.8408, 0.6757, 0.6174], ["Ga", 0.8346, 0.1703, 0.6158], ["N", 0.169, 0.6713, 0.6034], ["N", 0.3363, 0.0024, 0.6027], ["N", 0.171, 0.1714, 0.6025], ["N", 0.3385, 0.5065, 0.6028], ["N", 0.5028, 0.8377, 0.6027], ["N", 0.5048, 0.3381, 0.6024], ["N", 0.672, 0.671, 0.6035], ["N", 0.8377, 0.0038, 0.603], ["N", 0.6675, 0.1697, 0.6027], ["N", 0.8359, 0.5049, 0.6036], ["N", 0.0066, 0.8377, 0.6023], ["N", 0.0012, 0.3383, 0.6028], ["Ga", 0.1673, 0.6675, 0.5603], ["Ga", 0.3334, 0.0001, 0.56], ["Ga", 0.1676, 0.1677, 0.5599], ["Ga", 0.3341, 0.5012, 0.5602], ["Ga", 0.4998, 0.8335, 0.56], ["Ga", 0.5004, 0.334, 0.5598], ["Ga", 0.6673, 0.6669, 0.5602], ["Ga", 0.8339, 0.0004, 0.5598], ["Ga", 0.6663, 0.1669, 0.5597], ["Ga", 0.8338, 0.5007, 0.5603], ["Ga", 0.0011, 0.8336, 0.5597], ["Ga", 0.0006, 0.3343, 0.56], ["N", 0.0, 0.5, 0.5457], ["N", 0.1667, 0.8333, 0.5457], ["N", 0.0, 0.0, 0.5457], ["N", 0.1667, 0.3333, 0.5457], ["N", 0.3333, 0.6667, 0.5457], ["N", 0.3333, 0.1667, 0.5457], ["N", 0.5, 0.5, 0.5457], ["N", 0.6667, 0.8333, 0.5457], ["N", 0.5, 0.0, 0.5457], ["N", 0.6667, 0.3333, 0.5457], ["N", 0.8333, 0.6667, 0.5457], ["N", 0.8333, 0.1667, 0.5457], ["Ga", 0.0, 0.5, 0.5027], ["Ga", 0.1667, 0.8333, 0.5027], ["Ga", 0.0, 0.0, 0.5027], ["Ga", 0.1667, 0.3333, 0.5027], ["Ga", 0.3333, 0.6667, 0.5027], ["Ga", 0.3333, 0.1667, 0.5027], ["Ga", 0.5, 0.5, 0.5027], ["Ga", 0.6667, 0.8333, 0.5027], ["Ga", 0.5, 0.0, 0.5027], ["Ga", 0.6667, 0.3333, 0.5027], ["Ga", 0.8333, 0.6667, 0.5027], ["Ga", 0.8333, 0.1667, 0.5027], ["N", 0.1667, 0.6667, 0.4886], ["N", 0.3333, 1.0, 0.4886], ["N", 0.1667, 0.1667, 0.4886], ["N", 0.3333, 0.5, 0.4886], ["N", 0.5, 0.8333, 0.4886], ["N", 0.5, 0.3333, 0.4886], ["N", 0.6667, 0.6667, 0.4886], ["N", 0.8333, 1.0, 0.4886], ["N", 0.6667, 0.1667, 0.4886], ["N", 0.8333, 0.5, 0.4886], ["N", 0.0, 0.8333, 0.4886], ["N", 1.0, 0.3333, 0.4886], ["Ga", 0.1667, 0.6667, 0.4456], ["Ga", 0.3333, 1.0, 0.4456], ["Ga", 0.1667, 0.1667, 0.4456], ["Ga", 0.3333, 0.5, 0.4456], ["Ga", 0.5, 0.8333, 0.4456], ["Ga", 0.5, 0.3333, 0.4456], ["Ga", 0.6667, 0.6667, 0.4456], ["Ga", 0.8333, 1.0, 0.4456], ["Ga", 0.6667, 0.1667, 0.4456], ["Ga", 0.8333, 0.5, 0.4456], ["Ga", 0.0, 0.8333, 0.4456], ["Ga", 1.0, 0.3333, 0.4456], ["N", 0.0, 0.5, 0.4315], ["N", 0.1667, 0.8333, 0.4315], ["N", 0.0, 0.0, 0.4315], ["N", 0.1667, 0.3333, 0.4315], ["N", 0.3333, 0.6667, 0.4315], ["N", 0.3333, 0.1667, 0.4315], ["N", 0.5, 0.5, 0.4315], ["N", 0.6667, 0.8333, 0.4315], ["N", 0.5, 0.0, 0.4315], ["N", 0.6667, 0.3333, 0.4315], ["N", 0.8333, 0.6667, 0.4315], ["N", 0.8333, 0.1667, 0.4315], ["Ga", 0.0, 0.5, 0.3885], ["Ga", 0.1667, 0.8333, 0.3885], ["Ga", 0.0, 0.0, 0.3885], ["Ga", 0.1667, 0.3333, 0.3885], ["Ga", 0.3333, 0.6667, 0.3885], ["Ga", 0.3333, 0.1667, 0.3885], ["Ga", 0.5, 0.5, 0.3885], ["Ga", 0.6667, 0.8333, 0.3885], ["Ga", 0.5, 0.0, 0.3885], ["Ga", 0.6667, 0.3333, 0.3885], ["Ga", 0.8333, 0.6667, 0.3885], ["Ga", 0.8333, 0.1667, 0.3885], ["N", 0.1667, 0.6667, 0.3744], ["N", 0.3333, 1.0, 0.3744], ["N", 0.1667, 0.1667, 0.3744], ["N", 0.3333, 0.5, 0.3744], ["N", 0.5, 0.8333, 0.3744], ["N", 0.5, 0.3333, 0.3744], ["N", 0.6667, 0.6667, 0.3744], ["N", 0.8333, 1.0, 0.3744], ["N", 0.6667, 0.1667, 0.3744], ["N", 0.8333, 0.5, 0.3744], ["N", 0.0, 0.8333, 0.3744], ["N", 1.0, 0.3333, 0.3744], ["H", 0.3333, 1.0, 0.352], ["H", 0.1667, 0.1667, 0.352], ["H", 0.3333, 0.5, 0.352], ["H", 0.5, 0.8333, 0.352], ["H", 0.6667, 0.6667, 0.352], ["H", 0.6667, 0.1667, 0.352], ["H", 0.8333, 0.5, 0.352], ["H", 0.0, 0.8333, 0.352], ["H", 1.0, 0.3333, 0.352], ["Ga", 0.0001, 0.4977, 0.0062], ["Ga", 0.1644, 0.8269, 0.0011], ["Ga", 0.9985, 0.9914, 0.9943], ["Ga", 0.1605, 0.3293, 0.0022], ["Ga", 0.3284, 0.6614, 0.9976], ["Ga", 0.3235, 0.1597, 0.9941], ["Ga", 0.496, 0.5002, 0.0033], ["Ga", 0.6628, 0.8275, 0.9966], ["Ga", 0.4909, 0.9963, 0.9941], ["Ga", 0.6634, 0.329, 0.0007], ["Ga", 0.8333, 0.6593, 0.002], ["Ga", 0.8295, 0.1623, 0.0066], ["N", 0.1689, 0.6647, 0.016], ["N", 0.3306, 0.9999, 0.0123], ["N", 0.1605, 0.1593, 0.0124], ["N", 0.3274, 0.4985, 0.0155], ["N", 0.4979, 0.8312, 0.0111], ["N", 0.4942, 0.3276, 0.0128], ["N", 0.6693, 0.6677, 0.0139], ["N", 0.831, 0.9942, 0.0118], ["N", 0.6597, 0.1592, 0.0133], ["N", 0.8278, 0.4932, 0.0163], ["N", 0.9973, 0.8283, 0.0141], ["N", 0.9949, 0.3262, 0.0168], ["Ga", 0.1691, 0.6683, 0.0579], ["Ga", 0.3339, 0.0013, 0.0555], ["Ga", 0.1664, 0.1644, 0.0556], ["Ga", 0.3322, 0.501, 0.0576], ["Ga", 0.4994, 0.8334, 0.055], ["Ga", 0.4978, 0.3311, 0.0562], ["Ga", 0.6676, 0.6679, 0.057], ["Ga", 0.8337, 0.9968, 0.0563], ["Ga", 0.6636, 0.1649, 0.0571], ["Ga", 0.8317, 0.4994, 0.0583], ["Ga", 0.0003, 0.8335, 0.0567], ["Ga", 0.0007, 0.3327, 0.0591], ["N", 0.0, 0.5, 0.0712], ["N", 0.1667, 0.8333, 0.0712], ["N", 0.0, 0.0, 0.0712], ["N", 0.1667, 0.3333, 0.0712], ["N", 0.3333, 0.6667, 0.0712], ["N", 0.3333, 0.1667, 0.0712], ["N", 0.5, 0.5, 0.0712], ["N", 0.6667, 0.8333, 0.0712], ["N", 0.5, 0.0, 0.0712], ["N", 0.6667, 0.3333, 0.0712], ["N", 0.8333, 0.6667, 0.0712], ["N", 0.8333, 0.1667, 0.0712], ["Ga", 0.0, 0.5, 0.1142], ["Ga", 0.1667, 0.8333, 0.1142], ["Ga", 0.0, 0.0, 0.1142], ["Ga", 0.1667, 0.3333, 0.1142], ["Ga", 0.3333, 0.6667, 0.1142], ["Ga", 0.3333, 0.1667, 0.1142], ["Ga", 0.5, 0.5, 0.1142], ["Ga", 0.6667, 0.8333, 0.1142], ["Ga", 0.5, 0.0, 0.1142], ["Ga", 0.6667, 0.3333, 0.1142], ["Ga", 0.8333, 0.6667, 0.1142], ["Ga", 0.8333, 0.1667, 0.1142], ["N", 0.1667, 0.6667, 0.1283], ["N", 0.3333, 1.0, 0.1283], ["N", 0.1667, 0.1667, 0.1283], ["N", 0.3333, 0.5, 0.1283], ["N", 0.5, 0.8333, 0.1283], ["N", 0.5, 0.3333, 0.1283], ["N", 0.6667, 0.6667, 0.1283], ["N", 0.8333, 1.0, 0.1283], ["N", 0.6667, 0.1667, 0.1283], ["N", 0.8333, 0.5, 0.1283], ["N", 0.0, 0.8333, 0.1283], ["N", 1.0, 0.3333, 0.1283], ["Ga", 0.1667, 0.6667, 0.1713], ["Ga", 0.3333, 1.0, 0.1713], ["Ga", 0.1667, 0.1667, 0.1713], ["Ga", 0.3333, 0.5, 0.1713], ["Ga", 0.5, 0.8333, 0.1713], ["Ga", 0.5, 0.3333, 0.1713], ["Ga", 0.6667, 0.6667, 0.1713], ["Ga", 0.8333, 1.0, 0.1713], ["Ga", 0.6667, 0.1667, 0.1713], ["Ga", 0.8333, 0.5, 0.1713], ["Ga", 0.0, 0.8333, 0.1713], ["Ga", 1.0, 0.3333, 0.1713], ["N", 0.0, 0.5, 0.1854], ["N", 0.1667, 0.8333, 0.1854], ["N", 0.0, 0.0, 0.1854], ["N", 0.1667, 0.3333, 0.1854], ["N", 0.3333, 0.6667, 0.1854], ["N", 0.3333, 0.1667, 0.1854], ["N", 0.5, 0.5, 0.1854], ["N", 0.6667, 0.8333, 0.1854], ["N", 0.5, 0.0, 0.1854], ["N", 0.6667, 0.3333, 0.1854], ["N", 0.8333, 0.6667, 0.1854], ["N", 0.8333, 0.1667, 0.1854], ["Ga", 0.0, 0.5, 0.2284], ["Ga", 0.1667, 0.8333, 0.2284], ["Ga", 0.0, 0.0, 0.2284], ["Ga", 0.1667, 0.3333, 0.2284], ["Ga", 0.3333, 0.6667, 0.2284], ["Ga", 0.3333, 0.1667, 0.2284], ["Ga", 0.5, 0.5, 0.2284], ["Ga", 0.6667, 0.8333, 0.2284], ["Ga", 0.5, 0.0, 0.2284], ["Ga", 0.6667, 0.3333, 0.2284], ["Ga", 0.8333, 0.6667, 0.2284], ["Ga", 0.8333, 0.1667, 0.2284], ["N", 0.1667, 0.6667, 0.2425], ["N", 0.3333, 1.0, 0.2425], ["N", 0.1667, 0.1667, 0.2425], ["N", 0.3333, 0.5, 0.2425], ["N", 0.5, 0.8333, 0.2425], ["N", 0.5, 0.3333, 0.2425], ["N", 0.6667, 0.6667, 0.2425], ["N", 0.8333, 1.0, 0.2425], ["N", 0.6667, 0.1667, 0.2425], ["N", 0.8333, 0.5, 0.2425], ["N", 0.0, 0.8333, 0.2425], ["N", 1.0, 0.3333, 0.2425], ["H", 0.3333, 1.0, 0.2649], ["H", 0.1667, 0.1667, 0.2649], ["H", 0.3333, 0.5, 0.2649], ["H", 0.5, 0.8333, 0.2649], ["H", 0.6667, 0.6667, 0.2649], ["H", 0.6667, 0.1667, 0.2649], ["H", 0.8333, 0.5, 0.2649], ["H", 0.0, 0.8333, 0.2649], ["H", 1.0, 0.3333, 0.2649], ["O", 0.3548, 0.8525, 0.7117], ["Sc", 0.3443, 0.9215, 0.8129], ["O", 0.7129, 0.178, 0.7606], ["N", 0.5444, 0.133, 0.8359], ["Sc", 0.3034, 0.5959, 0.8786], ["N", 0.189, 0.0019, 0.7068], ["O", 0.8561, 0.3837, 0.8563], ["O", 0.1734, 0.7386, 0.8077], ["O", 0.689, 0.0177, 0.7026], ["O", 0.9828, 0.5918, 0.7615], ["O", 0.1703, 0.8903, 0.9064], ["Sc", 0.7775, 0.8648, 0.7907], ["O", 0.974, 0.979, 0.8271], ["Sc", 0.007, 0.7386, 0.7969], ["Sc", 0.4028, 0.2153, 0.842], ["O", 0.8244, 0.6163, 0.9599], ["Sc", 0.1492, 0.0931, 0.8002], ["Sc", 0.1773, 0.1733, 0.6771], ["N", 0.2448, 0.4176, 0.9056], ["O", 0.8613, 0.2575, 0.8093], ["O", 0.4935, 0.4882, 0.765], ["Al", 0.6692, 0.1675, 0.6784], ["Al", 0.3418, 0.0201, 0.6786], ["Sc", 0.84, 0.9845, 0.6799], ["O", 0.7788, 0.8998, 0.8734], ["O", 0.4007, 0.7907, 0.833], ["Sc", 0.0037, 0.3428, 0.6788], ["N", 0.4857, 0.8692, 0.8945], ["Sc", 0.6229, 0.6413, 0.7347], ["O", 0.0033, 0.513, 0.6591], ["O", 0.7234, 0.9795, 0.8228], ["O", 0.0013, 0.6922, 0.7054], ["O", 0.8216, 0.1715, 0.6568], ["N", 0.3241, 0.1806, 0.9517], ["Sc", 0.298, 0.8198, 0.9323], ["Al", 0.8473, 0.4676, 0.9473], ["N", 0.3484, 0.1701, 0.6581], ["O", 0.2776, 0.3108, 0.8575], ["N", 0.3389, 0.6845, 0.6599], ["Sc", 0.1822, 0.6813, 0.6862], ["O", 0.0977, 0.2699, 0.8109], ["Sc", 0.5793, 0.8253, 0.8588], ["O", 0.548, 0.4362, 0.9217], ["N", 0.7163, 0.5092, 0.7196], ["N", 0.9253, 0.461, 0.9126], ["O", 0.487, 0.5351, 0.9646], ["Sc", 0.459, 0.4259, 0.8837], ["O", 0.2358, 0.0077, 0.8342], ["O", 0.6719, 0.6935, 0.8192], ["O", 0.6767, 0.3367, 0.6584], ["Al", 0.2275, 0.0747, 0.9164], ["O", 0.4924, 0.6834, 0.7114], ["Sc", 0.0724, 0.9164, 0.8634], ["Sc", 0.8471, 0.2585, 0.8984], ["Al", 0.674, 0.308, 0.8581], ["N", 0.4615, 0.1986, 0.7559], ["Al", 0.0192, 0.8447, 0.6815], ["N", 0.1423, 0.5157, 0.8448], ["Sc", 0.4685, 0.037, 0.8786], ["O", 0.8093, 0.2976, 0.7045], ["N", 0.0108, 0.1671, 0.7076], ["O", 0.1912, 0.6509, 0.9023], ["Sc", 0.0443, 0.0036, 0.7354], ["Sc", 0.1724, 0.3316, 0.7304], ["O", 0.6478, 0.2078, 0.8929], ["N", 0.1677, 0.3424, 0.6581], ["O", 0.0169, 0.3432, 0.7566], ["Al", 0.9811, 0.3425, 0.8392], ["O", 0.9037, 0.0602, 0.7688], ["O", 0.1982, 0.2044, 0.7578], ["Sc", 0.4956, 0.3343, 0.6816], ["Al", 0.8868, 0.6408, 0.7373], ["Sc", 0.0109, 0.5779, 0.873], ["Al", 0.9668, 0.2271, 0.7856], ["Sc", 0.8344, 0.5206, 0.6804], ["O", 0.5044, 0.0143, 0.6587], ["N", 0.9494, 0.7096, 0.8483], ["N", 0.0833, 0.0732, 0.895], ["O", 0.0107, 0.9917, 0.6568], ["O", 0.3696, 0.549, 0.8138], ["N", 0.4817, 0.0015, 0.9521], ["Sc", 0.6451, 0.2903, 0.7366], ["Sc", 0.6603, 0.107, 0.8017], ["O", 0.1512, 0.7987, 0.9614], ["O", 0.8094, 0.0984, 0.9255], ["N", 0.9606, 0.2099, 0.8663], ["N", 0.9852, 0.9482, 0.9543], ["O", 0.6661, 0.8183, 0.9546], ["Sc", 0.3315, 0.0059, 0.7425], ["Sc", 0.131, 0.4958, 0.9367], ["O", 0.8899, 0.8664, 0.7065], ["O", 0.5222, 0.1635, 0.7009], ["O", 0.8778, 0.6945, 0.6576], ["O", 0.3357, 0.349, 0.7048], ["Al", 0.0958, 0.5276, 0.7498], ["N", 0.3429, 0.2718, 0.806], ["Sc", 0.7409, 0.65, 0.8581], ["O", 0.1824, 0.8555, 0.6599], ["Al", 0.2571, 0.6336, 0.8139], ["O", 0.3003, 0.6626, 0.957], ["O", 0.857, 0.7477, 0.7638], ["O", 0.1587, 0.3552, 0.9626], ["Al", 0.8734, 0.0361, 0.8481], ["O", 0.1408, 0.939, 0.7732], ["O", 0.5014, 0.4933, 0.6577], ["Al", 0.1323, 0.2511, 0.8831], ["Sc", 0.5111, 0.842, 0.6819], ["Sc", 0.6642, 0.6355, 0.9385], ["O", 0.6702, 0.851, 0.6568], ["Sc", 0.5167, 0.2292, 0.9313], ["Al", 0.2709, 0.3718, 0.8222], ["Sc", 0.3469, 0.5158, 0.6789], ["N", 0.5937, 0.7638, 0.7682], ["O", 0.5148, 0.6282, 0.8745], ["O", 0.4309, 0.9302, 0.7738], ["Al", 0.5269, 0.6117, 0.7942], ["Sc", 0.831, 0.1539, 0.7314], ["Sc", 0.423, 0.768, 0.7491], ["Sc", 0.6105, 0.9453, 0.9321], ["N", 0.1566, 0.5083, 0.7115], ["Al", 0.3899, 0.301, 0.7679], ["O", 0.6865, 0.3301, 0.9599], ["Sc", 0.3295, 0.3745, 0.9436], ["Sc", 0.9967, 0.7908, 0.9371], ["N", 0.6053, 0.4268, 0.8558], ["Sc", 0.8912, 0.9715, 0.917], ["O", 0.8239, 0.7419, 0.9086], ["O", 0.9871, 0.4797, 0.9671], ["O", 0.2527, 0.6139, 0.7715], ["N", 0.3878, 0.1637, 0.8921]]}, "definitions": "The barrier for holes is the channel's valence edge less the insulator's, and that for electrons is the insulator's conduction edge less the channel's. By our own rule, the glass's valence edge passes over one filled level for every 20 anions, which in oxides usually puts it 0.2 to 0.7 eV under the highest, and with nitrogen can put it further. Its conduction edge passes over up to as many empty levels that are spread over fewer than ten atoms.", "run_times": ["r²SCAN and HSE06 on the channel's crystal (4 atoms): 11 s on 16 vCPUs (Intel Xeon).", "melt, quench and vibrations of the glass with PET-MAD, 6 runs (115 atoms): 3,488 to 3,741 s each on 4 vCPUs (AMD EPYC).", "r²SCAN relaxation of the glass in the DFT code, 6 runs (115 atoms): 104 to 946 s each on 16 vCPUs (AMD EPYC, Intel Xeon).", "levels of the glass in the DFT code, once with HSE06 and twice with dielectric-dependent PBE0, 6 runs (115 atoms): 232 to 732 s each on 16 vCPUs (AMD EPYC, Intel Xeon).", "melt and quench of the insulator on the channel with PET-MAD, 10 runs (298 atoms): 1,463 to 2,697 s each on 16 vCPUs (AMD EPYC).", "r²SCAN relaxation of the stack in the DFT code, 10 runs (388 atoms): 318 to 894 s each on 16 vCPUs (AMD EPYC, Intel Xeon)."]}